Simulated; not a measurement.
{"material": "amorphous Ge₁₇Se₈₃", "nominal_atomic_percent": {"Ge": 17.0, "Se": 83.0}, "how_its_cells_were_made": "A learned potential (a NEP) cooled 6 melts of about 100 atoms (starting temperature 1200 K) at 0.7 K/ps, under 0.3 GPa, and another, PET-MAD, annealed them. VASP, in r²SCAN+rVV10 without spin, then relaxed each glass's atoms and volume at 0 K. The melts were cooled under a load, which was chosen to bring six trial glasses near their measured densities. So fast a quench leaves more disorder than a real glass has, and the composition may really crystallise or unmix.", "cell": "Number 3 of 6. One cell's values scatter about the glass's.", "atoms_in_the_cell": {"Ge": 17, "Se": 83}, "structure": {"method": "A learned potential's quench, last relaxed in r²SCAN+rVV10 by our DFT code.", "cubic_cell_side_angstrom": 14.626, "positions_angstrom": {"Ge": [[5.84, 3.59, 13.37], [13.1, 3.41, 4.3], [11.02, 11.67, 9.3], [13.33, 1.87, 11.31], [2.23, 1.57, 10.25], [3.61, 5.96, 6.89], [13.65, 14.5, 4.41], [0.82, 9.67, 14.48], [6.96, 4.53, 6.84], [1.68, 14.54, 1.92], [0.66, 6.25, 4.99], [11.17, 3.94, 13.2], [3.54, 13.13, 9.07], [3.47, 11.81, 1.04], [11.42, 5.3, 1.67], [9.27, 5.37, 8.67], [13.37, 8.24, 2.63]], "Se": [[11.3, 0.31, 4.26], [3.33, 10.81, 11.28], [12.57, 14.48, 14.03], [3.56, 2.71, 2.38], [13.26, 8.88, 0.36], [1.02, 8.11, 6.43], [7.98, 11.69, 1.01], [7.18, 10.0, 11.58], [11.14, 2.43, 5.24], [0.55, 0.39, 11.44], [0.51, 11.0, 12.51], [11.14, 8.16, 7.75], [8.38, 0.61, 2.58], [2.69, 0.5, 8.18], [9.52, 3.92, 1.92], [2.56, 8.08, 14.11], [0.17, 1.86, 4.99], [6.24, 1.33, 1.76], [4.9, 4.35, 8.04], [8.07, 6.63, 7.03], [5.36, 12.42, 7.74], [13.25, 5.31, 5.71], [11.41, 0.7, 12.1], [13.23, 14.03, 7.78], [13.33, 10.02, 4.24], [3.78, 4.85, 1.46], [5.56, 1.79, 5.07], [9.73, 10.24, 3.35], [4.85, 7.84, 6.15], [6.34, 7.23, 13.78], [6.57, 1.45, 14.06], [4.03, 13.18, 11.43], [10.36, 2.44, 0.29], [1.81, 6.83, 8.24], [4.73, 12.65, 2.89], [5.7, 2.98, 11.06], [8.5, 5.53, 10.94], [0.16, 2.97, 8.18], [4.86, 8.1, 9.42], [14.35, 12.88, 5.99], [5.75, 9.44, 3.29], [9.68, 12.6, 11.05], [11.27, 6.12, 14.07], [13.32, 3.86, 1.98], [14.14, 13.64, 2.24], [2.6, 13.71, 14.56], [13.23, 12.54, 9.59], [4.07, 6.5, 11.02], [2.16, 11.21, 9.22], [2.53, 4.8, 5.12], [8.33, 11.66, 4.6], [11.8, 11.34, 3.05], [10.54, 9.37, 9.72], [11.87, 12.28, 14.16], [7.35, 7.78, 2.71], [3.63, 4.35, 13.81], [6.73, 14.34, 8.0], [7.59, 11.93, 10.28], [1.73, 10.48, 1.91], [8.57, 11.0, 6.81], [9.18, 13.69, 1.01], [2.99, 13.93, 3.85], [1.4, 2.22, 1.52], [4.85, 10.66, 14.09], [3.88, 8.28, 4.0], [11.58, 6.07, 8.67], [7.2, 0.22, 5.76], [6.68, 3.8, 4.6], [7.13, 8.38, 9.86], [4.11, 1.31, 11.73], [7.89, 8.32, 0.51], [2.1, 7.39, 11.86], [7.44, 5.14, 14.09], [0.71, 6.95, 2.74], [9.66, 3.49, 11.37], [8.58, 3.18, 7.94], [1.64, 3.82, 9.82], [11.26, 7.2, 3.05], [10.45, 12.48, 7.16], [12.74, 11.0, 12.39], [6.45, 12.36, 13.89], [12.65, 2.76, 9.19], [13.52, 3.7, 12.78]]}}, "density": {"method": "The volume that VASP's r²SCAN+rVV10 gave after the learned potential's quench.", "known_error": "It was about 4% under the measured density in 32 chalcogenide glasses and films.", "g_per_cm3": 4.13}, "thermal_conductivity": {"method": "Calculated by the harmonic theory of Allen and Feldman, in r²SCAN+rVV10 without spin, by our plane-wave PAW DFT code. That relaxed the cell's atoms again at its volume, to 0.003 eV/Å, and found its force constants by perturbation theory, at 300 eV and Γ. They were interpolated to 4×4×4 wavevectors, with the long-ranged forces of the Born charges. A mode's diffusivity sums its couplings to the others by the heat flux, and we gave that sum's delta function a Gaussian's standard deviation of 0.37 meV, which is four spacings of the lower half of the modes. The modes have Bose–Einstein statistics, and the structure is frozen at every temperature. Anharmonicity, the long free paths of sound waves, any electrons' heat and a film's interfaces are left out.", "known_error": "It usually reads low, and it failed its check on changes. For about 35 chalcogenide glasses and films at room temperature, it gave a median of about 0.75 of the measured value, and 0.6 to 1.15 for eight in ten. Most bulk selenides read about 0.7, as did Ge₂Sb₂Te₅, the best-measured film, while one laboratory's films and two Te-rich glasses mostly read high. It followed the changes among bulk Ge–Ga–Se glasses, but among like tellurides it did worse than assuming none. Other temperatures are unchecked, and many such glasses soften or crystallise below 600 K.", "at_300_k_w_per_m_k": 0.13, "along_x_y_and_z_at_300_k_w_per_m_k": [0.133, 0.125, 0.133], "by_temperature_w_per_m_k": {"100 K": 0.118, "150 K": 0.125, "200 K": 0.128, "250 K": 0.129, "300 K": 0.13, "400 K": 0.131, "500 K": 0.132, "600 K": 0.132}}, "dielectric_response": {"method": "Perturbation theory in r²SCAN+rVV10 by our DFT code, on one shifted k-point, with the ions' part from the harmonic modes at Γ. One soft mode can dominate that part in a cell.", "known_error": "These weren't checked against measurements, and defect levels in a quenched cell's gap can inflate them. In 99 chalcogenide cells the electronic constant was a median 6% above that of a method in VASP, and the static one 9%.", "electronic_dielectric_constant": 6.58, "static_dielectric_constant": 8.2, "mean_born_charges_e": {"Ge": 2.38, "Se": -0.49}}, "run_times": ["r²SCAN+rVV10 relaxation, perturbation theory with a field and Allen–Feldman sums in our DFT code (100 atoms): 1,083 s on 16 vCPUs (AMD EPYC)."]}